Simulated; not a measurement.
{"formula": "NaMnVO4", "space_group": "Pnma", "property": "band gap", "method": {"name": "HSE06, without phonons or spin–orbit coupling", "program": "dft", "known_error": "In our tests on 44 magnetic insulators of 3d metals, HSE06 missed the measured gap, mostly an edge of absorption, by 0.7 eV on average, and was usually too wide."}, "notes": ["Whether the gap is direct is judged in the zone of the magnetic cell, which is twice as large as the crystal's primitive cell and folds its bands.", "Excitations within a partly filled d shell can absorb light far below this gap.", "The remaining notes are on the crystal's structure and ground state.", "r²SCAN+U can choose the wrong magnetic order, or give one to a crystal that really has none."], "values": {"band_gap_eV": 3.57, "gap_type": "indirect, but nearly direct", "least_direct_gap_eV": 3.6, "sizes_of_the_largest_moments_within_atomic_spheres_μB": {"Mn": 4.16}}, "structure": {"cell": {"a": 9.549, "b": 6.856, "c": 5.29}, "sites": [["Na", "4c", 0.1472, 0.25, 0.4859], ["Mn", "4a", 0, 0, 0], ["V", "4c", 0.3199, 0.25, 0.9801], ["O", "4c", 0.1375, 0.25, 0.9396], ["O", "4c", 0.3774, 0.25, 0.2911], ["O", "8d", 0.1149, 0.5535, 0.3265]], "relaxed_in": "r²SCAN+U (U = 1.7 eV on Mn and 1 eV on V)", "starting_structure": "a measured one from the Crystallography Open Database"}, "ground_state": {"method": "r²SCAN+U", "program": "dft", "energy_above_hull_meV_per_atom": 0, "band_gap_eV": 2.55, "magnetic_order": "antiferromagnetic"}, "run_times": {"this_property": ["HSE06 single point with band energies (56 atoms, 12 k-points, bands at 6 k-points, spin-polarised): 97 s on 32 vCPUs (AMD EPYC)."]}}